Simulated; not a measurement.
{"molecule": "SiMe3(acac)", "what": "The cross section and rate for the ionisation of (acetylacetonato)trimethylsilane by electrons, with its polarisability, in the gas", "formula": "C8H16O2Si", "ligands": {"Me": "methyl", "acac": "acetylacetonato"}, "about": "Each species is calculated as one molecule in vacuum, in its lowest form found. Molecules are chosen to fill series, and some have never been made.", "series": ["The ions of MMe3(acac), in the gas", "The ions of Si(acac)X3, in the gas", "The ions of SiMe3X, in the gas"], "method": {"structure": "The lowest form found of the neutral, a singlet, from starts that the learned potential OrbMol-v2 proposed. It was relaxed in ωB97X-D3(BJ), in PySCF.", "cross_section": "The binary-encounter-Bethe (BEB) model of Kim and Rudd (Phys. Rev. A 50, 3954), a formula with no fitted constant, on the binding and kinetic energies of Hartree–Fock orbitals from PySCF 2.15.1. Those are in def2-TZVP. The level with the largest share (99%) of the orbital that ωB97X-D3(BJ)'s ion lacks is moved to ωB97M-V's vertical ionisation energy, as is any that lies above that, and the others keep Hartree–Fock's energies, which are often too deep. The rates depend strongly on those levels, so they're rougher than the peak. It's the total over all the ions that a collision gives, but leaves out excitation followed by autoionisation. Orbitals of like energies are listed together. Atoms beyond Ne have that basis uncontracted, and SBKJC core potentials, after Huo and Kim (Chem. Phys. Lett. 319, 576). Ionisation from those cores is left out.", "on_G₀W₀'s_levels": "The same sum, on ωB97X-D3(BJ)'s orbitals in that basis, with their binding energies from PySCF's G₀W₀ (density-fitted, by analytic continuation), and with no level moved. Each estimates a band of the photoelectron spectrum, without spin–orbit coupling, though beyond about 20 eV a real band often breaks up into satellites. Levels that DFT puts deeper than 40 eV only keep DFT's energies, and are marked so. A level's make-up is Löwdin's, in the free atoms' orbitals.", "dipole_and_polarisability": "ωB97M-V without its VV10 term, in PySCF, with all electrons in x2c-TZVPPall and diffuse functions. The polarisability is the electronic part alone, from the dipole in small static fields."}, "checks_against_measurements": ["On 13 measured peak cross sections of main-group molecules (etchants, CO2 and halides of Si, Ga, Ge and Sn), BEB on Hartree–Fock's levels is off by a mean of 1.54 Å² (20.6%), and it misses the limits that were set beforehand (20% in values, 50% in their differences, and 85% of those with the right sign). Its mean signed error is -9.8%, and its largest is 3.71 Å². Its differences between related molecules are 38% off, and 10 of the 11 that are clearly not zero have the right sign. On those 13, BEB on G₀W₀'s levels is off by 22.7%, and misses the limits too. On 7 more (alcohols, oxides of nitrogen and C2H2), which are too few to judge, the two are off by 12.5% and 20.6%, or 16.1% and 19.5% with a rough value for SiMe4.", "The rates, and the cross sections away from the peak, aren't checked.", "On 240 measured photoelectron bands up to 20 eV, of 50 small closed-shell molecules with no metal (matched in order), G₀W₀ is off by a mean of 0.24 eV (1.6%) and at most 1.0 eV, which passes the limit of 3% that was set beforehand. On 58 measured first bands of closed shells, many with heavy atoms, G₀W₀ is off by a mean of 0.15 eV (1.3%) and at most 0.5 eV, which passes the limit of 3% that was set beforehand. Radicals' aren't checked.", "On 16 measured polarisabilities (of hydrides, halides, three metallocenes and OsO4), ωB97M-V is off by a mean of 0.31 Å³ (3.6%), which passes the limit of 6% that was set beforehand, as do its trends. It had no case like this one, so this counts as unchecked."], "vertical_ionisation_energy_eV": {"ωB97M-V": 8.72, "PBE0-D3(BJ)": 8.6, "r²SCAN-D4": 8.36, "B2GP-PLYP-D3(BJ)": 8.82}, "Hartree–Fock_orbitals_[binding_eV,kinetic_eV,electrons]": [[9.4, 37.9, 2, "moved to the ionisation energy"], [10.9, 59.9, 2], [12.0, 31.7, 4], [13.4, 44.3, 4], [14.4, 36.2, 4], [14.8, 27.0, 4], [14.8, 32.3, 2], [15.1, 26.3, 2], [15.5, 26.3, 6], [15.8, 39.6, 2], [16.0, 28.8, 2], [16.4, 44.2, 2], [16.5, 30.6, 2], [17.0, 37.6, 2], [17.9, 42.7, 2], [18.6, 40.4, 2], [20.6, 45.5, 2], [22.4, 46.6, 2], [25.4, 33.2, 4], [25.8, 37.2, 2], [26.6, 30.2, 2], [27.5, 37.9, 2], [29.1, 44.8, 2], [37.1, 71.3, 2], [38.0, 68.9, 2], [306.0, 435.9, 16], [559.2, 794.4, 4]], "BEB_cross_section_Å²": {"10 eV": 0.212, "12 eV": 0.62, "15 eV": 2.04, "20 eV": 7.13, "30 eV": 15.3, "50 eV": 22.6, "70 eV": 24.5, "100 eV": 24.2, "200 eV": 19.6, "500 eV": 11.6, "1000 eV": 7.08}, "its_peak": {"eV": 80, "Å²": 24.7}, "BEB_rate_coefficient_for_Maxwellian_electrons_m³_per_s": {"kT = 2 eV": {"value": 4.3e-16, "with_the_methods'_highest_and_lowest_ionisation_energies": [4.1e-16, 5e-16]}, "kT = 3 eV": {"value": 3.6e-15, "with_the_methods'_highest_and_lowest_ionisation_energies": [3.5e-15, 3.9e-15]}, "kT = 5 eV": {"value": 2.6e-14, "with_the_methods'_highest_and_lowest_ionisation_energies": [2.6e-14, 2.7e-14]}, "kT = 10 eV": {"value": 1.5e-13, "with_the_methods'_highest_and_lowest_ionisation_energies": [1.5e-13, 1.5e-13]}}, "on_G₀W₀'s_levels": {"G₀W₀_levels_[binding_eV,kinetic_eV,electrons,make-up]": [[9.0, 42.6, 2, "65% C 2p, 31% O 2p"], [9.3, 62.6, 2, "72% O 2p, 22% C 2p"], [11.1, 38.5, 2, "59% C 2p"], [11.2, 32.1, 2, "68% C 2p"], [12.0, 45.5, 2, "47% C 2p, 32% O 2p"], [12.6, 43.5, 2, "44% O 2p, 39% C 2p"], [13.2, 39.8, 4, "45% C 2p, 26% H 1s"], [13.7, 34.2, 2, "56% C 2p, 31% H 1s"], [14.0, 28.3, 4, "58% C 2p, 38% H 1s"], [14.3, 26.5, 2, "59% C 2p, 36% H 1s"], [14.3, 39.6, 2, "51% C 2p, 21% H 1s"], [14.5, 31.2, 2, "53% C 2p, 29% H 1s"], [14.7, 24.8, 2, "61% C 2p, 33% H 1s"], [14.7, 27.6, 2, "58% C 2p, 30% H 1s"], [14.7, 42.3, 2, "48% C 2p, 29% O 2p"], [15.0, 30.2, 2, "57% C 2p, 22% H 1s"], [15.3, 27.2, 2, "58% C 2p"], [15.3, 33.4, 2, "53% C 2p, 29% O 2p"], [15.9, 43.2, 2, "46% C 2p, 29% O 2p"], [16.7, 35.6, 2, "49% C 2p, 23% H 1s"], [18.3, 44.4, 2, "45% C 2p, 23% O 2p"], [19.8, 47.2, 2, "31% O 2p, 25% C 2p"], [22.5, 35.4, 6, "49% C 2s, 33% H 1s"], [23.3, 31.5, 2, "48% C 2s, 31% H 1s"], [23.9, 37.8, 2, "47% C 2s, 22% H 1s"], [24.8, 45.8, 2, "54% C 2s, 20% C 2p"], [31.6, 70.3, 4, "57% O 2s"], [279.9, 435.5, 16, "99% C 1s", "DFT's"], [522.7, 793.8, 4, "100% O 1s", "DFT's"]], "BEB_cross_section_Å²": {"10 eV": 0.205, "12 eV": 0.859, "15 eV": 3.04, "20 eV": 9.32, "30 eV": 18.6, "50 eV": 26.4, "70 eV": 28.1, "100 eV": 27.5, "200 eV": 22.0, "500 eV": 12.9, "1000 eV": 7.85}, "its_peak": {"eV": 76, "Å²": 28.2}, "BEB_rate_coefficient_for_Maxwellian_electrons_m³_per_s": {"kT = 2 eV": 5.6e-16, "kT = 3 eV": 4.8e-15, "kT = 5 eV": 3.3e-14, "kT = 10 eV": 1.8e-13}, "agreement": "Its first level, at 9.00 eV, is 3% above ωB97M-V's vertical ionisation energy. Its peak is 14% above that on Hartree–Fock's levels, and its rate at kT = 3 eV is 33% above theirs."}, "in_ωB97M-V": {"dipole_moment_D": 4.02, "mean_polarisability_Å³": 19.9}, "atoms_in_ωB97X-D3(BJ)_Å": "Si 0.000 0.000 0.000; C 1.320 1.268 -0.356; H 1.106 2.192 0.206; H 1.332 1.522 -1.428; H 2.328 0.930 -0.076; C 0.013 -0.534 1.787; H 0.993 -0.905 2.119; H -0.728 -1.331 1.956; H -0.260 0.320 2.429; C -1.675 0.655 -0.470; H -2.455 -0.103 -0.298; H -1.927 1.546 0.126; H -1.702 0.936 -1.535; C 0.888 -3.239 -2.197; C 1.195 -2.221 -1.143; O 0.190 -1.334 -1.007; C 2.324 -2.155 -0.392; C 3.483 -3.069 -0.455; C 4.601 -2.733 0.519; O 3.586 -4.028 -1.204; H -0.047 -3.755 -1.927; H 0.708 -2.716 -3.150; H 1.703 -3.961 -2.308; H 2.405 -1.350 0.342; H 5.420 -3.455 0.410; H 4.222 -2.754 1.554; H 4.976 -1.714 0.328", "run_times": ["ωB97X-D3(BJ) relaxations of a neutral species, with its vibrations, and its single points in four functionals and with spin–orbit coupling, and its ions at that structure, its Hartree–Fock orbitals and its dipole in small fields, in PySCF (27 atoms): 1,222 s on 16 vCPUs (AMD EPYC).", "ωB97X-D3(BJ) single points of a neutral and its cation, with the neutral's Hartree–Fock orbitals and G0W0 levels, in PySCF (27 atoms): 243 s on 16 vCPUs (Intel Xeon)."]}